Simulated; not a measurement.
{"material": "amorphous SiO₂/largely crystalline HfO₂ with an oxide layer of 50% Ce and 50% Nb", "family": "dipole layers between amorphous silica and largely crystalline hafnia", "design": {"dopant": "Nb", "codopant": "Ce", "share": 50}, "added_cations_1e14_per_cm2": {"Ce": 3.63, "Nb": 3.63}, "method": "Learned potentials made this structure. NEP89 quenched the two films, and PET-MAD relaxed them, and then, with every mass set to 25 u, melted the middle of the stack at 5000 K, held it at 3200 K for 4.5 ps, cooled it to 1400 K in 9 ps and then to 100 K, and relaxed it. r²SCAN at 500 eV (PAW, Γ point, dipole correction) then relaxed it for up to 12 steps, towards 0.12 eV/Å. Atoms tagged 0 stayed where the potentials put them, and those tagged 2 moved as one body. The undoped stacks' and crystalline oxides' values were calculated beforehand in the DFT code, with the same PAW files. A threshold shift is the vacuum step of a blank, which is the same stack with a layer of HfO₂, less this stack's.", "check_against_measurements": "This method missed its check: for six elements, differences between mean shifts were 0.32 V off, where 0.25 was allowed and predicting no change gives 0.44. That supports a large change's direction, and not its size. The other quantities are unchecked. No measured shift was compared for Ce. No measured shift was compared for Nb.", "limits": "There is no silicon channel, gate metal or fixed charge, and the layer was put at the interface by hand. The potentials have no explicit long-range electrostatics. PET-MAD's energies favour large dipoles more than r²SCAN's do, so it probably exaggerates differences between layers. The slab's free faces can set its gap. The melt's height is fixed by an assumed volume for each oxide, which the added thickness mostly repeats.", "note": "This is one small glass. Its step scatters from glass to glass by 0.6 to 1.2 V, depending on the layer, so only the mean of many is a prediction. A state's shares are as the DFT code divides it among the atoms, and another division would give other shares.", "zero_of_the_shifts": "The blank only adds HfO₂ to HfO₂, which should shift nothing, yet its vacuum step lies 0.26 ± 0.05 V from that of the stack with no layer, for an unknown cause. So the zero of these shifts is unsure by about that much, and those from the blank were mostly more negative than the measured ones.", "threshold_shift_of_all_cells_V": {"mean": -0.477, "standard_error": 0.052, "cells": 123, "mean_from_the_stack_with_no_layer": -0.204}, "left_out_of_the_mean_because": "the gap was under 0.2 eV", "r2SCAN": {"vacuum_step_hafnia_less_silica_eV": -0.593, "slab_gap_eV": 0.051, "highest_filled_state_shares": {"O": 0.86, "Si": 0.01, "Hf": 0.02, "Ce": 0.11, "Nb": 0.01}, "lowest_empty_state_shares": {"O": 0.06, "Si": 0.0, "Hf": 0.0, "Ce": 0.94, "Nb": 0.0}, "threshold_shift_V": -0.181, "largest_force_left_eV_per_angstrom": 0.132, "dopants": {"Ce": {"effective_coordination_number": 4.95, "oxygen_bond_angstrom": 2.247, "share_of_its_oxygens_on_Si": 0.24, "share_of_its_oxygens_on_Hf": 0.62}, "Nb": {"effective_coordination_number": 5.32, "oxygen_bond_angstrom": 1.967, "share_of_its_oxygens_on_Si": 0.14, "share_of_its_oxygens_on_Hf": 0.67}}, "Si_O_Si_bridges": 43, "oxygens_on_one_Si": 11, "O_O_bonds": 0}, "structure_from_the_learned_potentials": {"cell_angstrom": [10.5, 10.5, 30.0], "elements": "O O O O O O Si O O O O Si O Si O O O O O O Si Si O O O Si O O Si Si O O Si O O O Si Si O O O Si O Si O Si O O O O O Si Si Si O O Si Si O Si O Si O Si O O O Si O O O Si O O O Hf O O O Hf Hf Hf O O O Hf Hf O O O O O O O O O O O Hf O O Hf O Hf O Hf O O Hf Hf O O Hf O O Hf Hf Hf O O O O O Hf Hf Hf O O O O O O Hf O O O Hf Hf O O Hf Hf O O O O Ce O O Nb O O O Nb Ce O O O O O O Ce O Ce Nb Nb O O O O", "tags": "10001101011011010100010001101011110100110100101110011000110110110010001012112222121121221212222111111221211221212112211222212111121221121112221211111111111111111111111111", "positions_angstrom": [[9.014, 4.158, 11.658], [0.661, 9.747, 8.359], [6.392, 0.08, 6.095], [7.056, 6.276, 7.984], [9.194, 0.96, 11.954], [6.792, 4.466, 10.08], [3.548, 4.322, 8.606], [0.857, 0.474, 13.419], [1.014, 5.761, 5.736], [2.03, 8.461, 10.14], [5.63, 1.277, 18.98], [2.032, 4.522, 6.035], [4.748, 6.902, 11.668], [6.572, 9.426, 10.147], [0.21, 8.219, 6.241], [8.674, 2.136, 9.661], [8.786, 9.761, 7.084], [3.67, 5.412, 9.748], [6.623, 9.384, 8.509], [3.448, 2.837, 9.254], [7.683, 5.137, 8.915], [4.552, 8.466, 12.085], [4.848, 4.446, 7.637], [6.923, 8.059, 6.159], [3.56, 4.6, 5.384], [10.355, 6.058, 9.693], [4.257, 4.527, 12.271], [0.083, 6.417, 8.148], [1.689, 9.929, 9.601], [8.781, 2.547, 8.109], [7.586, 8.387, 10.926], [0.368, 4.777, 13.231], [10.007, 7.434, 16.186], [0.528, 8.629, 15.739], [0.452, 0.403, 5.981], [0.741, 2.603, 11.831], [10.4, 6.648, 6.538], [6.131, 1.59, 6.662], [0.566, 4.737, 10.335], [0.6, 8.242, 12.848], [1.228, 3.154, 5.586], [0.117, 4.064, 11.784], [7.602, 1.926, 7.221], [0.953, 1.858, 6.548], [0.071, 7.215, 10.802], [5.069, 4.354, 6.03], [8.737, 5.983, 9.842], [5.083, 9.259, 10.767], [7.074, 2.622, 11.838], [2.431, 1.623, 7.157], [10.278, 2.245, 7.602], [0.329, 1.046, 12.032], [8.002, 1.541, 11.031], [3.51, 1.493, 8.349], [5.62, 2.829, 5.71], [5.017, 1.381, 7.815], [10.369, 4.777, 14.803], [7.386, 4.199, 11.614], [8.871, 6.285, 6.051], [3.706, 5.698, 11.335], [0.939, 0.269, 10.75], [7.275, 6.494, 6.393], [7.071, 5.429, 12.616], [1.587, 7.769, 11.596], [2.263, 4.556, 7.647], [8.531, 4.134, 7.977], [7.007, 0.405, 10.563], [10.399, 9.663, 6.914], [6.222, 5.468, 5.638], [3.064, 0.186, 9.158], [2.246, 6.274, 11.742], [7.186, 9.444, 6.974], [3.508, 2.356, 16.846], [4.073, 10.298, 24.604], [4.161, 9.255, 20.177], [0.498, 5.57, 19.194], [9.309, 2.651, 22.603], [7.569, 7.857, 24.559], [7.575, 10.3, 24.607], [5.82, 3.898, 24.187], [5.712, 2.664, 20.481], [7.572, 1.24, 23.082], [9.145, 6.69, 19.221], [5.978, 4.185, 19.047], [4.07, 2.605, 24.554], [1.793, 9.38, 14.175], [4.075, 6.485, 23.081], [9.322, 0.121, 22.793], [4.006, 5.357, 17.13], [4.069, 5.048, 24.612], [7.435, 5.605, 17.35], [2.315, 2.644, 22.601], [0.575, 5.044, 24.616], [9.317, 7.898, 22.601], [5.824, 0.122, 22.789], [2.196, 4.255, 18.643], [0.568, 1.51, 21.009], [2.927, 8.652, 12.38], [0.587, 0.184, 19.405], [5.901, 6.679, 18.98], [4.34, 8.268, 17.268], [5.824, 9.15, 24.179], [5.818, 2.648, 22.598], [2.324, 2.814, 20.43], [7.57, 5.049, 24.616], [9.374, 2.866, 20.478], [9.176, 4.275, 18.871], [0.565, 2.602, 24.557], [9.319, 3.899, 24.191], [5.869, 8.231, 20.428], [5.824, 5.369, 22.797], [2.452, 6.781, 18.932], [7.572, 6.488, 23.086], [4.024, 1.59, 21.024], [5.442, 10.384, 16.282], [2.326, 9.147, 24.179], [0.576, 6.482, 23.084], [9.289, 8.252, 20.501], [2.2, 1.399, 18.99], [2.331, 7.894, 22.594], [7.564, 2.606, 24.559], [4.079, 7.855, 24.552], [9.323, 5.372, 22.804], [2.432, 8.173, 20.459], [4.072, 1.236, 23.079], [2.335, 7.965, 17.043], [7.582, 1.602, 20.796], [9.484, 9.512, 18.875], [0.63, 9.283, 20.865], [0.58, 7.853, 24.551], [7.561, 9.303, 20.717], [2.324, 5.366, 22.794], [9.323, 9.151, 24.184], [2.703, 9.911, 16.306], [7.605, 1.974, 17.166], [0.573, 10.294, 24.61], [7.626, 3.752, 16.418], [4.114, 5.453, 19.184], [0.651, 6.739, 20.851], [2.32, 0.118, 22.79], [0.571, 1.234, 23.084], [2.321, 3.898, 24.187], [3.988, 4.01, 20.555], [5.825, 7.897, 22.594], [7.452, 6.712, 20.97], [3.632, 10.262, 14.108], [5.039, 5.384, 14.138], [1.948, 9.261, 18.66], [3.026, 7.742, 15.054], [2.826, 3.982, 16.536], [9.073, 3.864, 15.099], [8.506, 7.932, 16.587], [5.951, 7.335, 15.514], [7.585, 5.346, 19.514], [8.67, 7.236, 12.252], [3.353, 4.374, 14.78], [5.451, 8.618, 13.418], [4.107, 6.762, 20.91], [9.836, 6.351, 14.954], [0.588, 4.03, 20.596], [0.486, 6.726, 17.315], [3.929, 0.27, 17.963], [0.982, 4.341, 15.894], [7.695, 0.439, 18.658], [6.7, 7.439, 17.184], [4.58, 9.135, 15.222], [7.666, 4.094, 20.892], [9.626, 1.576, 18.949], [6.164, 4.017, 15.181], [6.605, 8.936, 18.39]]}, "structure_after_r2SCAN": {"cell_angstrom": [10.5, 10.5, 30.0], "elements": "O O O O O O Si O O O O Si O Si O O O O O O Si Si O O O Si O O Si Si O O Si O O O Si Si O O O Si O Si O Si O O O O O Si Si Si O O Si Si O Si O Si O Si O O O Si O O O Si O O O Hf O O O Hf Hf Hf O O O Hf Hf O O O O O O O O O O O Hf O O Hf O Hf O Hf O O Hf Hf O O Hf O O Hf Hf Hf O O O O O Hf Hf Hf O O O O O O Hf O O O Hf Hf O O Hf Hf O O O O Ce O O Nb O O O Nb Ce O O O O O O Ce O Ce Nb Nb O O O O", "tags": "10001101011011010100010001101011110100110100101110011000110110110010001012112222121121221212222111111221211221212112211222212111121221121112221211111111111111111111111111", "positions_angstrom": [[9.065, 4.199, 11.642], [0.661, 9.747, 8.359], [6.392, 0.08, 6.095], [7.056, 6.276, 7.984], [9.212, 0.956, 11.946], [6.803, 4.467, 10.082], [3.548, 4.322, 8.606], [0.93, 0.572, 13.377], [1.014, 5.761, 5.736], [2.027, 8.398, 10.052], [5.98, 1.454, 18.663], [2.032, 4.522, 6.035], [4.792, 6.958, 11.618], [6.603, 9.475, 10.117], [0.21, 8.219, 6.241], [8.675, 2.147, 9.667], [8.786, 9.761, 7.084], [3.677, 5.44, 9.722], [6.623, 9.384, 8.509], [3.448, 2.837, 9.254], [7.683, 5.137, 8.915], [4.601, 8.54, 11.932], [4.848, 4.446, 7.637], [6.923, 8.059, 6.159], [3.56, 4.6, 5.384], [10.361, 6.041, 9.676], [4.411, 4.597, 12.222], [0.083, 6.417, 8.148], [1.707, 9.898, 9.575], [8.781, 2.547, 8.109], [7.64, 8.442, 10.892], [0.472, 4.711, 13.178], [10.3, 7.591, 15.964], [0.858, 8.762, 15.549], [0.452, 0.403, 5.981], [0.755, 2.58, 11.666], [10.4, 6.648, 6.538], [6.131, 1.59, 6.662], [0.601, 4.734, 10.281], [0.676, 8.333, 12.768], [1.228, 3.154, 5.586], [0.167, 4.052, 11.729], [7.602, 1.926, 7.221], [0.953, 1.858, 6.548], [0.079, 7.174, 10.82], [5.069, 4.354, 6.03], [8.739, 6.0, 9.849], [5.079, 9.27, 10.582], [7.133, 2.675, 11.881], [2.431, 1.623, 7.157], [10.278, 2.245, 7.602], [0.346, 1.048, 11.974], [8.013, 1.568, 11.049], [3.51, 1.493, 8.349], [5.62, 2.829, 5.71], [5.017, 1.381, 7.815], [10.44, 4.831, 14.734], [7.437, 4.243, 11.603], [8.871, 6.285, 6.051], [3.771, 5.726, 11.302], [0.939, 0.175, 10.754], [7.275, 6.494, 6.393], [7.21, 5.596, 12.5], [1.63, 7.772, 11.544], [2.263, 4.556, 7.647], [8.531, 4.134, 7.977], [6.992, 0.445, 10.594], [10.399, 9.663, 6.914], [6.222, 5.468, 5.638], [3.064, 0.186, 9.158], [2.313, 6.295, 11.751], [7.186, 9.444, 6.974], [3.718, 2.477, 16.536], [4.452, 10.585, 24.279], [4.52, 9.504, 19.834], [0.83, 5.772, 18.938], [9.688, 2.939, 22.277], [7.948, 8.145, 24.233], [7.954, 10.588, 24.282], [6.199, 4.186, 23.861], [6.131, 2.892, 20.109], [7.951, 1.528, 22.756], [9.516, 6.925, 18.934], [6.568, 4.23, 18.435], [4.449, 2.892, 24.228], [2.008, 9.532, 13.983], [4.454, 6.773, 22.756], [9.701, 0.409, 22.468], [4.194, 5.529, 16.748], [4.448, 5.336, 24.287], [7.828, 5.922, 17.043], [2.694, 2.932, 22.276], [0.954, 5.332, 24.291], [9.696, 8.186, 22.276], [6.203, 0.41, 22.464], [2.492, 4.433, 18.358], [0.954, 1.777, 20.68], [2.99, 8.724, 12.233], [0.96, 0.425, 19.094], [6.248, 6.828, 18.68], [4.697, 8.37, 16.995], [6.204, 9.438, 23.854], [6.197, 2.936, 22.273], [2.719, 3.051, 20.127], [7.949, 5.337, 24.291], [9.739, 3.099, 20.161], [9.561, 4.514, 18.599], [0.944, 2.89, 24.232], [9.698, 4.187, 23.866], [6.242, 8.461, 20.12], [6.203, 5.657, 22.472], [2.789, 6.971, 18.642], [7.951, 6.776, 22.761], [4.41, 1.877, 20.694], [5.778, 10.51, 15.977], [2.705, 9.435, 23.854], [0.955, 6.77, 22.759], [9.668, 8.51, 20.196], [2.603, 1.595, 18.716], [2.71, 8.182, 22.269], [7.944, 2.894, 24.234], [4.458, 8.143, 24.227], [9.702, 5.66, 22.479], [2.788, 8.414, 20.157], [4.451, 1.524, 22.754], [2.665, 8.066, 16.769], [7.968, 1.845, 20.45], [9.888, 9.712, 18.556], [1.014, 9.558, 20.569], [0.959, 8.141, 24.226], [7.935, 9.554, 20.397], [2.702, 5.654, 22.469], [9.702, 9.439, 23.859], [3.071, 9.986, 15.975], [7.92, 2.06, 16.829], [0.952, 10.582, 24.285], [7.579, 3.916, 16.365], [4.451, 5.743, 18.783], [1.016, 7.018, 20.539], [2.699, 0.406, 22.465], [0.95, 1.522, 22.758], [2.7, 4.186, 23.862], [4.462, 4.254, 20.06], [6.204, 8.185, 22.269], [7.806, 6.98, 20.64], [3.849, 10.403, 13.809], [4.972, 5.614, 14.133], [2.307, 9.453, 18.332], [3.362, 7.769, 14.796], [2.92, 4.06, 16.336], [9.048, 4.1, 15.035], [8.831, 8.222, 16.29], [6.281, 7.565, 15.187], [7.981, 5.614, 19.191], [8.716, 7.252, 12.194], [3.286, 4.52, 14.56], [5.622, 8.798, 13.152], [4.462, 7.021, 20.573], [10.078, 6.469, 14.777], [0.959, 4.28, 20.337], [0.809, 6.864, 17.05], [4.295, 0.414, 17.746], [1.026, 4.321, 15.824], [8.085, 0.615, 18.333], [7.02, 7.673, 16.871], [4.86, 9.282, 14.976], [7.958, 4.351, 20.557], [10.005, 1.803, 18.64], [6.16, 4.216, 15.085], [6.931, 9.121, 18.126]]}, "run_times": ["melt and quench of 2 cells with the learned potential PET-MAD, 64 runs (170 atoms): 2,594 to 6,460 s each on 4 vCPUs (AMD EPYC, Intel Xeon).", "r²SCAN relaxation, 128 runs (170 atoms): 470 to 13,228 s each on 16 vCPUs (AMD EPYC, Intel Xeon).", "HSE06 single point, 4 runs (170 atoms): 803 to 1,091 s each on 16 vCPUs (AMD EPYC)."]}